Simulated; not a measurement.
{"formula": "AgTiS2", "space_group": "R-3m", "property": "orbital make-up of the electronic states", "method": {"name": "r²SCAN, with Löwdin's projections of the states", "program": "our DFT code", "known_error": "In our tests on 61 crystals, our DFT code and VASP agreed within 0.05 eV on a centre and 1 point on a share nine times in ten, but another choice of orbitals often changes a share by 10 to 60% of itself, and typically moves a centre by 0.1 eV, or by 0.3 for an early metal's d and 0.7 for a metal's p."}, "notes": ["Our DFT code projects the states on free atoms' orbitals, made orthogonal by Löwdin's method, and our own script averages over energy, so counts and shares are approximate.", "A shell's centre is the mean energy of the middle 80% of its filled states, over all its element's atoms, and its marks are the means around their 10% and 90% points. Its count includes its share of the bonds, so a formally empty shell has one too.", "Energies are from the Fermi level, and states are counted down to −12 eV, or −17 for Ti 3d and S 3p. A shell may have gaps between its marks, so its centre is a mean and needn't be a level. Weight in a distant band can pull a mark far out, and the centre too.", "Densities of states are of both spins, and are converged to about 5%, except beside narrow peaks and in dips. Those at the Fermi level are averaged over about 0.1 eV, so beside a steep edge they take in its tail.", "The rest of the states lies in shells that aren't named, such as most elements' outer s, or in no orbital, as between the atoms. Most metals' empty p shells aren't projected on, so their neighbours' counts and shares take in part of that weight."], "values": {"filled_shells": {"Ag 4d": {"electrons_per_atom": 9.8, "centre_eV": -4.67, "lower_mark_eV": -5.9, "upper_mark_eV": -3.4}, "Ti 3d": {"electrons_per_atom": 2.8, "centre_eV": -3.2, "lower_mark_eV": null, "upper_mark_eV": -0.2}, "S 3p": {"electrons_per_atom": 4.7, "centre_eV": -4.15, "lower_mark_eV": -6.3, "upper_mark_eV": -2.3}}, "states_at_the_fermi_level_per_eV_per_atom": 0.43, "mean_states_per_eV_per_atom_in_ranges_from_the_fermi_level": {"−1.5 to 0 eV": 0.2, "−0.3 to 0 eV": 0.46, "0 to 0.3 eV": 0.43, "0 to 1.5 eV": 0.66}, "shares_at_the_fermi_level_percent": {"Ti 3d": 70, "S 3p": 12, "Ag 4d": 1, "the rest": 17}, "states_at_the_fermi_level_per_eV_per_atom_of_its_element": {"Ag 4d": 0.023, "Ti 3d": 1.19, "S 3p": 0.099}}, "structure": {"cell": {"a": 3.401, "c": 23.055}, "sites": [["Ag", "3a", 0, 0, 0], ["Ti", "3b", 0, 0, 0.5], ["S", "6c", 0, 0, 0.1043]], "relaxed_in": "r²SCAN", "starting_structure": "a calculated one from the Alexandria database"}, "ground_state": {"method": "r²SCAN", "program": "our DFT code", "energy_above_hull_meV_per_atom": 67, "magnetic_order": "none"}, "notes_on_the_results": {"notes": ["Part of Ti 3d lies far down, among the s bands, which pull its lower mark down to −8.3 eV, so that isn't given as a value.", "Within 1.5 eV of the Fermi level the density of states, per eV and atom and averaged over about 0.1 eV, is highest (1.11) at +1.45 eV. Within 1.5 eV of the Fermi level it is lowest (0.046) at −0.80 eV."]}, "run_times": {"this_property": ["Our DFT code, r²SCAN single point with density of states (4 atoms, 12×12×12 k-mesh, 22×22×22 k-mesh for the density of states): 11 s on 16 vCPUs (AMD EPYC)."]}}